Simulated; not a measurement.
{"formula": "C16H12N4O22Rb2U", "space_group": "P-1", "property": "relaxed structure and formation energy", "method": {"name": "r²SCAN+U (U = 1 eV on uranium)", "program": "dft", "known_error": "On oxides and halides of Ce and uranium in our tests, it missed measured formation enthalpies by 0.04 eV per atom on average."}, "notes": ["The values with spin–orbit coupling rest on a further run, with no atom moved. All the others leave it out.", "The hull is built from a list of measured and predicted phases of these elements, in the same method. Most of those were relaxed by a learned potential and then loosely by DFT, which in a few left the potential's cell as it was.", "The energies of the metals with a U, and of O₂, F₂ and Cl₂, each have a shift that is fitted to measured formation enthalpies.", "The formation energy leaves out zero-point energy, which matters with so much hydrogen.", "An organic compound can lie far above the hull and still keep, since its bonds change only over high barriers.", "The groups are judged by their atoms' distances, and leave out bonds to metals.", "A label such as C1 counts that element's sites, in the structure's order.", "Our list of phases has no other structure of this formula, so none was compared.", "Uranium has no stable isotope, so this crystal is radioactive.", "The formation energy isn't corrected for spin–orbit coupling.", "In our tests on UO₂, CeO₂ and CeF₃, the gap in r²SCAN+U was about 1 to 3 eV too narrow (against the measured gaps in Chen and Kaltsoyannis, J. Phys. Chem. C 126, 11426, 2022; Lukens et al., Chemical Science, 2023; and Itoh et al., Journal of Luminescence, 2009).", "With spin–orbit coupling a gap in r²SCAN+U is usually too narrow, so it needn't be nearer the real one than the gap without."], "structure": {"cell": {"a": 8.191, "b": 8.743, "c": 10.411, "alpha": 109.5, "beta": 108.27, "gamma": 88.86}, "sites": [["Rb", "2i", 0.0595, 0.2681, 0.4896], ["U", "1a", 0, 0, 0], ["C", "2i", 0.1603, 0.6546, 0.8261], ["C", "2i", 0.1796, 0.9088, 0.3075], ["C", "2i", 0.1875, 0.6243, 0.9649], ["C", "2i", 0.2072, 0.754, 0.2013], ["C", "2i", 0.2509, 0.4871, 0.9971], ["C", "2i", 0.265, 0.3323, 0.8825], ["C", "2i", 0.2759, 0.6188, 0.2334], ["C", "2i", 0.3227, 0.6113, 0.3828], ["O", "2i", 0.0876, 0.7823, 0.8204], ["O", "2i", 0.1235, 0.0166, 0.2527], ["O", "2i", 0.1398, 0.265, 0.778], ["O", "2i", 0.1902, 0.1179, 0.0296], ["O", "2i", 0.217, 0.5631, 0.733], ["O", "2i", 0.211, 0.9209, 0.4354], ["O", "2i", 0.2196, 0.5474, 0.4164], ["O", "2i", 0.4186, 0.2814, 0.9102], ["O", "2i", 0.4522, 0.0302, 0.714], ["O", "2i", 0.4804, 0.6729, 0.4641], ["O", "2i", 0.4924, 0.7166, 0.7225], ["N", "2i", 0.1638, 0.7533, 0.0673], ["N", "2i", 0.2953, 0.4861, 0.1315], ["H", "2i", 0.37, 0.0006, 0.6168], ["H", "2i", 0.4134, 0.3093, 0.2053], ["H", "2i", 0.4209, 0.1744, 0.829], ["H", "2i", 0.3879, 0.6568, 0.7164], ["H", "2i", 0.471, 0.9283, 0.7336], ["H", "2i", 0.4967, 0.678, 0.5668]], "relaxed_in": "r²SCAN+U (U = 1 eV on uranium)", "before_relaxation": {"source": "a measured one from the Crystallography Open Database", "space_group": "P-1", "cell": {"a": 8.05, "b": 8.761, "c": 10.349, "alpha": 109.56, "beta": 107.33, "gamma": 90.07}, "sites": [["Rb", "2i", 0.0607, 0.2674, 0.4883], ["U", "1a", 0, 0, 0], ["C", "2i", 0.1513, 0.6536, 0.8202], ["C", "2i", 0.1814, 0.9139, 0.3084], ["C", "2i", 0.182, 0.6245, 0.9612], ["C", "2i", 0.2063, 0.7582, 0.2005], ["C", "2i", 0.2451, 0.4894, 0.9929], ["C", "2i", 0.2631, 0.3342, 0.8785], ["C", "2i", 0.2738, 0.6227, 0.2315], ["C", "2i", 0.3248, 0.6155, 0.3823], ["O", "2i", 0.0758, 0.7788, 0.8147], ["O", "2i", 0.1271, 0.0214, 0.2545], ["O", "2i", 0.1393, 0.2643, 0.7723], ["O", "2i", 0.1949, 0.1143, 0.0245], ["O", "2i", 0.2067, 0.5616, 0.7257], ["O", "2i", 0.2121, 0.9259, 0.4365], ["O", "2i", 0.223, 0.5535, 0.4207], ["O", "2i", 0.4193, 0.2871, 0.9101], ["O", "2i", 0.4517, 0.0315, 0.7155], ["O", "2i", 0.4875, 0.6783, 0.4596], ["O", "2i", 0.4997, 0.7181, 0.7224], ["N", "2i", 0.1599, 0.7563, 0.0654], ["N", "2i", 0.291, 0.4883, 0.1292], ["H", "2i", 0.3745, 0.0024, 0.6259], ["H", "2i", 0.4089, 0.2958, 0.203], ["H", "2i", 0.4111, 0.1863, 0.8295], ["H", "2i", 0.4139, 0.6566, 0.7192], ["H", "2i", 0.4789, 0.9457, 0.7317], ["H", "2i", 0.4923, 0.6906, 0.5562]]}}, "values": {"formation_energy_eV_per_atom": -1.071, "energy_above_hull_meV_per_atom": 136, "band_gap_eV": 2.73, "gap_is_direct": true, "least_direct_gap_eV": 2.73, "density_g_per_cm3": 2.55, "volume_Å3_per_atom": 11.66, "magnetic_order": "none", "band_gap_with_spin_orbit_eV": 2.54, "least_direct_gap_with_spin_orbit_eV": 2.54, "covalent_groups_of_non_metals_per_formula_unit": {"C8H2N2O8": 2, "H2O": 4}, "dimensions_of_bonding": 3, "is_polar": false, "nearest_neighbours_Å": {"O–H": 0.97, "C–O": 1.22, "C–N": 1.32, "U–O": 1.77, "Rb–O": 2.87}, "neighbours": {"Rb": "10 O at 2.87 to 3.67 Å [3 more O at 4.29 to 4.41 Å]", "U": "6 O (2 at 1.77 and 4 at 2.46 Å, the nearest two 180° apart) and 2 N at 2.69 Å [distorted UO₆N₂ hexagonal bipyramid]", "C1, C2, C6 and C8": "2 O at 1.22 to 1.31 Å (126° apart) and 1 C at 1.50 to 1.51 Å", "C3, C4, C5 and C7": "1 N at 1.32 to 1.33 Å and 2 C at 1.39 to 1.51 Å", "O1 and O2": "1 C at 1.26 to 1.27 Å, 1 U at 2.46 Å and 1 Rb at 2.89 to 2.95 Å", "O3": "1 C at 1.22 Å and 1 Rb at 2.87 Å", "O4": "1 U at 1.77 Å", "O5": "1 C at 1.24 Å and 2 Rb at 2.91 and 3.40 Å", "O6 and O7": "1 C at 1.22 to 1.24 Å and 2 Rb at 3.00 to 3.22 Å", "O8": "1 H at 1.03 Å and 1 C at 1.30 Å", "O9 and O11": "2 H at 0.97 to 0.99 Å (105 to 106° apart)", "O10": "1 H at 1.02 Å, 1 C at 1.31 Å and 1 Rb at 3.67 Å", "N1": "2 C at 1.32 and 1.33 Å (120° apart) and 1 U at 2.69 Å", "N2": "2 C at 1.33 Å (118° apart)", "H1 and H5": "1 O at 0.97 to 0.98 Å, facing 1 O at 1.82 to 1.83 Å (O–H···O 166 to 173°)", "H2": "1 O at 0.98 Å, facing 1 N at 2.05 Å (O–H···N 147°)", "H3, H4 and H6": "1 O at 0.99 to 1.03 Å, facing 1 O at 1.50 to 1.72 Å (O–H···O 167 to 172°)"}, "shortest_distances_of_other_pairs_Å": {"Rb–C": 3.39}, "lowest_mixture_of_other_formulas": [{"formula": "NH4HCO3", "space_group": "Pccn", "share_of_atoms": 0.351, "formation_energy_eV_per_atom": -0.98, "structure_is_from": "the Materials Project"}, {"formula": "CO2", "space_group": "Pa-3", "share_of_atoms": 0.197, "formation_energy_eV_per_atom": -1.463, "structure_is_from": "the Materials Project"}, {"formula": "Rb4UO2(CO3)3", "space_group": "C2/c", "share_of_atoms": 0.167, "formation_energy_eV_per_atom": -2.254, "structure_is_from": "the Materials Project"}, {"formula": "C3H3O3N3", "space_group": "C2/c", "share_of_atoms": 0.14, "formation_energy_eV_per_atom": -0.719, "structure_is_from": "the Materials Project"}, {"formula": "C", "share_of_atoms": 0.118}, {"formula": "UO2", "space_group": "Cmce", "share_of_atoms": 0.026, "formation_energy_eV_per_atom": -3.696, "structure_is_from": "our own calculations"}], "energy_above_that_mixture_meV_per_atom": 136}, "measured": ["Measured at 100 K: a = 8.050 Å, b = 8.761 Å, c = 10.349 Å, α = 109.56°, β = 107.33° and γ = 90.07° (Crystal Growth & Design, 2008; COD 4503527). The relaxed volume is 1.8% larger. In the measured cell, the relaxed fractional coordinates put every atom but H within 0.11 Å of its measured place, and every H within 0.21 Å. A measured place of H is often rough, above all where it was found with X-rays, which hardly see H and put it too near the atom that it is bonded to."], "notes_on_the_results": {"notes": ["DFT reaches this structure both by itself and after a learned potential has taken the relaxation's first steps. No distortion of lower symmetry was looked for, except any that an order of spins or orbitals brings, so the crystal may be unstable against one.", "The formation energy is relative to bcc Rb, uranium's fitted energy, graphite, O₂'s fitted energy, N₂ molecules and H₂ molecules.", "No moments survive from a start with parallel spins.", "Occupations of the f shells' natural orbitals, out of 1 for each spin, with U = 1 eV on uranium: U, 0.60, 0.27 × 2, 0.12, 0.04, 0.02, 0.01 in both spins.", "The band gap is direct, at the zone-boundary point k = (0.5, 0.5, −0.5). Here k is in the reciprocal axes of the conventional cell."]}, "run_times": {"relaxation_and_ground_state": ["The learned potential PET-OMat, first guess at the structure, which DFT may not use (57 atoms): 25 s on 4 vCPUs (AMD EPYC).", "r²SCAN+U single point, 3 runs (57 atoms): from 28 s (12 k-points) to 70 s (18 k-points, spin-polarised) on 16 vCPUs, summing to 2.6 min.", "r²SCAN+U relaxation, 4 runs (57 atoms): from 55 s (12 k-points, 6 steps) to 4.3 min (18 k-points, 22 steps) on 16 vCPUs (AMD EPYC), summing to 8.6 min.", "r²SCAN+U single point with band energies, 2 runs (57 atoms, 72 k-points): 60 s (bands at 38 k-points) and 69 s (bands at 78 k-points) on 16 vCPUs (AMD EPYC).", "r²SCAN+U+SOC single point with band energies, 2 runs (57 atoms, 12 k-points): 3.5 min (bands at 12 k-points) and 1.8 h (with a search for the band edges over many further k-points) on 16 vCPUs.", "Together these used 33 vCPU-hours."]}}